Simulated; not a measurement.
{"formula": "SrCuAl", "space_group": "P4/nmm", "property": "orbital make-up of the electronic states", "method": {"name": "r²SCAN, with Löwdin's projections of the states", "program": "our DFT code", "known_error": "In our tests on 61 crystals, our DFT code and VASP agreed within 0.05 eV on a centre and 1 point on a share nine times in ten, but another choice of orbitals often changes a share by 10 to 60% of itself, and typically moves a centre by 0.1 eV, or by 0.3 for an early metal's d and 0.7 for a metal's p."}, "notes": ["Our DFT code projects the states on free atoms' orbitals, made orthogonal by Löwdin's method, and our own script averages over energy, so counts and shares are approximate.", "A shell's centre is the mean energy of the middle 80% of its filled states, over all its element's atoms, and its marks are the means around their 10% and 90% points. Its count includes its share of the bonds, so a formally empty shell has one too.", "Energies are from the Fermi level, and states are counted down to −12 eV, or −17 for Al 3p. A shell may have gaps between its marks, so its centre is a mean and needn't be a level. Weight in a distant band can pull a mark far out, and the centre too.", "Densities of states are of both spins, and are converged to about 5%, except beside narrow peaks and in dips. Those at the Fermi level are averaged over about 0.1 eV, so beside a steep edge they take in its tail.", "The rest of the states lies in shells that aren't named, such as most elements' outer s, or in no orbital, as between the atoms. Most metals' empty p shells aren't projected on, so their neighbours' counts and shares take in part of that weight.", "The empty d shell of Sr is projected on for the shares, and not for the counts.", "The d shell of Sr is wide enough to take in part of the neighbours' states, so its weight at the Fermi level can be too high."], "structure": {"origin_choice": 2, "cell": {"a": 4.213, "c": 8.321}, "sites": [["Sr", "2c", 0.25, 0.25, 0.319], ["Cu", "2c", 0.25, 0.25, 0.8372], ["Al", "2a", 0.75, 0.25, 0]], "relaxed_in": "r²SCAN", "starting_structure": "a calculated one from the Alexandria database"}, "values": {"filled_shells": {"Cu 3d": {"electrons_per_atom": 9.8, "centre_eV": -3.3, "lower_mark_eV": -3.8, "upper_mark_eV": -2.8}, "Al 3p": {"electrons_per_atom": 2.7, "centre_eV": -2.76, "lower_mark_eV": -6.4, "upper_mark_eV": -0.4}}, "states_at_the_fermi_level_per_eV_per_atom": 0.61, "mean_states_per_eV_per_atom_in_ranges_from_the_fermi_level": {"−1.5 to 0 eV": 0.54, "−0.3 to 0 eV": 0.59, "0 to 0.3 eV": 0.61, "0 to 1.5 eV": 0.55}, "shares_at_the_fermi_level_percent": {"Sr 4d": 40, "Al 3p": 31, "Cu 3d": 6, "the rest": 23}, "states_at_the_fermi_level_per_eV_per_atom_of_its_element": {"Sr 4d": 0.73, "Cu 3d": 0.1, "Al 3p": 0.56}}, "ground_state": {"method": "r²SCAN", "program": "our DFT code", "energy_above_hull_meV_per_atom": 54, "magnetic_order": "none"}, "notes_on_the_results": {"notes": ["Within 1.5 eV of the Fermi level the density of states, per eV and atom and averaged over about 0.1 eV, is highest (0.98) at +1.35 eV. Within 1.5 eV of the Fermi level it is lowest (0.32) at +0.95 eV."]}, "run_times": {"this_property": ["Our DFT code, r²SCAN single point with density of states, 2 runs (6 atoms, 405 k-points, 2,048-point k-mesh for the density of states): 26 to 31 s each on 4 vCPUs (AMD EPYC).", "Of these, the runs added for the analysis of the shells (methods run: r²SCAN) used 1.7 vCPU-minutes.", "Of these, the runs added for the analysis of the Fermi level (methods run: r²SCAN) used 2.1 vCPU-minutes.", "A calculation may also rest on runs that weren't added for it."]}}